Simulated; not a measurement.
{"formula": "Na3MnCr2Se6", "space_group": "C2/m", "property": "band gap", "method": {"name": "HSE06, without phonons or spin–orbit coupling", "program": "dft", "known_error": "In our tests on 44 magnetic insulators of 3d metals, HSE06 missed the measured gap, mostly an edge of absorption, by 0.7 eV on average, and was usually too wide."}, "notes": ["The least direct gap is taken within one spin.", "HSE06's band edges were sought on its k-mesh, at points where the ground state's bands lie at or near their edges, and where its own levels pointed to a narrower gap. So a place that symmetry doesn't fix is usually taken from those bands, and is only rough.", "HSE06 can open a false gap in a magnetic chalcogenide, pnictide or intermetallic compound of V, Cr, Fe, Co or Ni that is really a metal, or make a real gap far too wide: in one of our tests three times the measured one.", "Coordinates of k are in the reciprocal axes of the conventional cell.", "The remaining notes are on the crystal's structure and ground state.", "Without a U, r²SCAN can turn an insulating sulfide or selenide with moments into a metal, as r²SCAN did GaV₄S₈ in our tests, though most such metals had no gap in HSE06 either.", "r²SCAN can give a metal moments that are too large, or that the real one lacks, and can choose the wrong order."], "caution": "The crystal's structure or ground state is in some doubt; see the notes after the results.", "structure": {"cell": {"a": 6.58, "b": 11.271, "c": 7.146, "beta": 108.32}, "sites": [["Na", "2a", 0, 0, 0], ["Na", "4g", 0, 0.336, 0], ["Mn", "2d", 0, 0.5, 0.5], ["Cr", "4h", 0, 0.1658, 0.5], ["Se", "4i", 0.2246, 0, 0.7104], ["Se", "8j", 0.2356, 0.3325, 0.7007]], "relaxed_in": "r²SCAN", "starting_structure": "a calculated one from the Alexandria database"}, "values": {"band_gap_eV": 0.19, "gap_type": "indirect", "valence_top_at": "near k = (0.34, 0.95, 0.04)", "conduction_bottom_at": "near k = (0.31, 0.65, 0.21)", "least_direct_gap_eV": 0.31, "least_direct_gap_at": "near k = (0.35, 0.72, 0.15)"}, "ground_state": {"method": "r²SCAN", "program": "dft", "energy_above_hull_meV_per_atom": 9, "band_gap_eV": 0.0, "magnetic_order": "ferromagnetic", "kind_of_order_is_decided_in_this_method": false}, "notes_on_the_results": {"notes": ["At their nearest, the two edges' k-points lie 0.22 Å⁻¹ apart.", "Both edges belong to the majority spin.", "The remaining notes are on the crystal's structure and ground state.", "The magnetic order is undecided, since the lowest states are too close to rank with confidence.", "The ground state's Fermi level lies about 0.5 eV below a gap of about 0.5 eV, with 1 hole between them for every 12 atoms."]}, "run_times": {"this_property": ["HSE06 single point with band energies, 6 runs (12 atoms, 63 k-points, spin-polarised): from 63 s (bands at 15 k-points) to 2.4 min (bands at 13 k-points) on 16 vCPUs (Intel Xeon), summing to 12 min.", "PBEsol+U single point, 6 runs (12 atoms, 18 k-points, spin-polarised): 13 to 27 s each on 4 vCPUs (AMD EPYC), summing to 2.0 min.", "PBEsol+U search for the lowest filling of the orbitals (12 atoms, 18 k-points, spin-polarised, light settings): 25 s on 4 vCPUs (AMD EPYC).", "Together these used 3.3 vCPU-hours."]}}